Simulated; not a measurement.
{"formula": "Nb3Fe8Pt", "space_group": "R3m", "property": "magnetocrystalline anisotropy and orbital moments", "method": {"name": "r²SCAN with spin–orbit coupling, in the projected form, by second variation, summed by tetrahedra, without the spins' canting", "program": "dft", "known_error": "On 20 ferromagnetic metals in our tests, given their measured structures and orders, it had the measured easy direction for 16 and the anisotropy constant within a factor of two for 10, but another order can reverse its sign. r²SCAN has no unique form for spins that can tilt. On 60 random magnets with small cells, in the DFT code but with smearing, older PAW data and coarser k-meshes, the spin–orbit part in its multicollinear form, which we trust less, differed from the projected form's by a median of 21%, and had the other sign for 6."}, "notes": ["With so heavy an element, second variation can be a third off a self-consistent result.", "The anisotropy is for 0 K, and includes the dipolar energy. We haven't tested the orbital moments against measurements.", "An element's sites are numbered as they come in the structure.", "The remaining notes are on the crystal's structure and ground state.", "r²SCAN puts the magnetic metals Cr, Fe and Co too low in energy beside many of their compounds, so one that has been made can seem unstable, most of all where that element is among its competing phases.", "r²SCAN can give a metal moments that are too large, or that the real one lacks, and can choose the wrong order."], "values": {"anisotropy_constant_MJ_per_m3": -2.05, "anisotropy_energy_meV_per_magnetic_atom": -0.26, "easy_plane_at_right_angles_to": "c", "direction_is_clear_of_the_k_point_error": true, "field_that_turns_it_out_of_the_plane_T": 4.2, "spin_magnetisation_T": 1.24, "orbital_moments_μB": {"spins along c": {"Nb1": -0.026, "Nb2": 0.001, "Nb3": -0.02, "Fe1": 0.059, "Fe2": 0.045, "Fe3": 0.06, "Fe4": 0.057, "Pt": 0.089}, "spins along a": {"Nb1": -0.047, "Nb2": -0.007, "Nb3": -0.023, "Fe1": 0.073, "Fe2": 0.05, "Fe3": 0.058, "Fe4": 0.069, "Pt": 0.101}}}, "structure": {"cell": {"a": 4.832, "c": 23.748}, "sites": [["Nb", "3a", 0, 0, 0], ["Nb", "3a", 0, 0, 0.1271], ["Nb", "3a", 0, 0, 0.5067], ["Fe", "3a", 0, 0, 0.3155], ["Fe", "3a", 0, 0, 0.8145], ["Fe", "9b", 0.1654, 0.8346, 0.3984], ["Fe", "9b", 0.1672, 0.8328, 0.8985], ["Pt", "3a", 0, 0, 0.6288]], "relaxed_in": "r²SCAN", "starting_structure": "a calculated one from the Open Quantum Materials Database"}, "ground_state": {"method": "r²SCAN", "program": "dft", "energy_above_hull_meV_per_atom": 51, "magnetic_order": "ferrimagnetic"}, "notes_on_the_results": {"notes": ["Spin–orbit coupling is added to the collinear state by second variation. In r²SCAN the spin moments within atomic spheres are Nb1 −0.73, Nb2 −0.40, Nb3 −0.48, Fe1 2.50, Fe2 2.56, Fe3 2.45, Fe4 2.51, Pt 0.22 μB. The magnetic atoms are taken to be those of Fe1, Fe2, Fe3 and Fe4.", "The spins lie in the plane at right angles to c. Along c they cost 0.256 meV per magnetic atom more, so K = −2.05 MJ/m³, to within about 0.09 from the k-points and how they are summed.", "In meV per magnetic atom, the energy along a less that along c is made of −0.233 from spin–orbit coupling in second variation with smearing, −0.024 from removing the smearing and +0.000 from the dipolar fields between the atoms (without a sample's shape). Half the change in each element's spin–orbit energy is Nb −0.008, Fe −0.057, Pt −0.132. That splits what two elements cause together equally between them, and would add up to the first part if second order were exact.", "Orbital moments are means over a site's atoms, projected on orthogonalised (Löwdin) atomic orbitals, in second variation, and positive where parallel to the atom's spin.", "As a magnet it has no easy axis, and so no magnetic hardness.", "The dipolar part is summed over the spin density of the run without spin–orbit coupling. It leaves out each atom's field on itself, taking an atom to be all the points that lie nearest to it.", "In its projected form, r²SCAN sees the spin density only along the direction that is being tested, so a tilt of the spins away from that direction has no exchange field. Symmetry lets the spins cant when they lie along some of these directions. The projected form leaves out the energy of that canting, which can exceed the whole anisotropy, and reverse its sign.", "The finest k-mesh has 6,912 points. The directions' energies are summed on it by tetrahedra, which have no smearing but converge more slowly with the k-mesh. The density, the spin and orbital moments and the elements' shares have a Gaussian smearing of 0.1 eV. The PAW data and the cutoff, of 627 eV, are the defaults of the DFT code."]}, "run_times": {"this_property": ["r²SCAN single point (12 atoms, 256 k-points, spin-polarised): 52 s on 8 vCPUs (Intel Xeon).", "NumPy and SciPy, dipolar sum over the spin density: 8 s on 8 vCPUs (Intel Xeon).", "r²SCAN single point with force-theorem magnetic anisotropy, continued from the converged state, 2 runs (12 atoms, 256 k-points, spin-polarised): 6.6 min (2,048-point k-mesh for the non-self-consistent bands) and 14 min (6,912-point k-mesh for the non-self-consistent bands) on 8 vCPUs (Intel Xeon).", "Together these used 2.9 vCPU-hours."]}}